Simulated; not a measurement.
{"formula": "LaNiZn2Ga", "space_group": "P4/mmm", "property": "orbital make-up of the electronic states", "method": {"name": "r²SCAN, with Löwdin's projections of the states", "program": "our DFT code", "known_error": "In our tests on 61 crystals, our DFT code and VASP agreed within 0.05 eV on a centre and 1 point on a share nine times in ten, but another choice of orbitals often changes a share by 10 to 60% of itself, and typically moves a centre by 0.1 eV, or by 0.3 for an early metal's d and 0.7 for a metal's p."}, "notes": ["Our DFT code projects the states on free atoms' orbitals, made orthogonal by Löwdin's method, and our own script averages over energy, so counts and shares are approximate.", "A shell's centre is the mean energy of the middle 80% of its filled states, over all its element's atoms, and its marks are the means around their 10% and 90% points. Its count includes its share of the bonds, so a formally empty shell has one too.", "In our tests against measurement (in arXiv:1505.05245 and arXiv:2007.11150), r²SCAN put the d states of Zn and Cd 1.6 to 3.2 eV too high.", "Energies are from the Fermi level, and states are counted down to −12 eV, or −17 for La 5d, Zn 3d, Ga 4s and Ga 4p. A shell may have gaps between its marks, so its centre is a mean and needn't be a level. Weight in a distant band can pull a mark far out, and the centre too.", "Densities of states are of both spins, and are converged to about 5%, except beside narrow peaks and in dips. Those at the Fermi level are averaged over about 0.1 eV, so beside a steep edge they take in its tail.", "The rest of the states lies in shells that aren't named, such as most elements' outer s, or in no orbital, as between the atoms. Most metals' empty p shells aren't projected on, so their neighbours' counts and shares take in part of that weight.", "The d shell of La is wide enough to take in part of the neighbours' states, so its weight in the filled states and at the Fermi level can be too high.", "The f shell of La is empty in the free atom, so its count is mixed in from other states, and its weight in the filled states and at the Fermi level depends much on the projection."], "values": {"filled_shells": {"La 5d": {"electrons_per_atom": 2.8, "centre_eV": -2.07, "lower_mark_eV": -6.0, "upper_mark_eV": -0.4}, "La 4f": {"electrons_per_atom": 0.1, "centre_eV": -1.98, "lower_mark_eV": -5.4, "upper_mark_eV": -0.3}, "Ni 3d": {"electrons_per_atom": 9.0, "centre_eV": -2.44, "lower_mark_eV": -3.5, "upper_mark_eV": -1.4}, "Zn 3d": {"electrons_per_atom": 10.0, "centre_eV": -7.32, "lower_mark_eV": -7.6, "upper_mark_eV": -7.1}, "Ga 4s": {"electrons_per_atom": 1.3, "centre_eV": -6.46, "lower_mark_eV": -8.3, "upper_mark_eV": -3.9}, "Ga 4p": {"electrons_per_atom": 2.5, "centre_eV": -2.72, "lower_mark_eV": -5.9, "upper_mark_eV": -0.7}}, "states_at_the_fermi_level_per_eV_per_atom": 0.25, "mean_states_per_eV_per_atom_in_ranges_from_the_fermi_level": {"−1.5 to 0 eV": 0.48, "−0.3 to 0 eV": 0.32, "0 to 0.3 eV": 0.38, "0 to 1.5 eV": 0.57}, "shares_at_the_fermi_level_percent": {"La 5d": 32, "Ga 4p": 25, "Ni 3d": 24, "La 4f": 4, "Zn 3d": 1, "the rest": 15}, "states_at_the_fermi_level_per_eV_per_atom_of_its_element": {"La 5d": 0.41, "La 4f": 0.046, "Ni 3d": 0.31, "Zn 3d": 0.003, "Ga 4s": 0.004, "Ga 4p": 0.32}}, "structure": {"cell": {"a": 4.597, "c": 4.533}, "sites": [["La", "1a", 0, 0, 0], ["Ni", "1d", 0.5, 0.5, 0.5], ["Zn", "2e", 0, 0.5, 0.5], ["Ga", "1c", 0.5, 0.5, 0]], "relaxed_in": "r²SCAN", "starting_structure": "a calculated one from the Alexandria database"}, "ground_state": {"method": "r²SCAN", "program": "our DFT code", "energy_above_hull_meV_per_atom": 91, "magnetic_order": "none"}, "notes_on_the_results": {"notes": ["Within 1.5 eV of the Fermi level the density of states, per eV and atom and averaged over about 0.1 eV, is highest (1.07) at the upper end of that range. Within 1.5 eV of the Fermi level it is lowest (0.24) at −0.05 eV."]}, "run_times": {"this_property": ["Our DFT code, r²SCAN single point with density of states (5 atoms, 8×8×8 k-mesh, 2,940-point k-mesh for the density of states): 44 s on 4 vCPUs (Intel Xeon)."]}}